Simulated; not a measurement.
{"formula": "C16H14N4O6", "space_group": "P2_1/c", "property": "point defect", "of": {"defect": "F on O's site", "site": ["O", "4e", 0.1674, 0.1425, 0.0192]}, "method": {"name": "HSE06 supercell at one k-point, with the atoms held where r²SCAN+rVV10 left them after a search in PBEsol, and corrected for its size", "program": "VASP 6.6.1, with our DFT code for the band gap and the permittivities, and pydefect 0.10.1 for the correction"}, "notes": ["Charges from +1 to −1 were calculated, in a supercell of 160 atoms whose images lie 10.7 Å apart. There, at one mean-value k-point, away from Γ, VASP relaxed 13 defect structures with PBEsol, and then, with r²SCAN+rVV10, the best at each charge that the defect held. A relaxation stops, often at its first step in the second functional, once it is predicted to gain under 4 meV more in the first or 8 meV in the second, and that gain is counted. One that runs out of steps may have up to 50 meV left. The size correction (after Kumagai and Oba) uses a static permittivity of 4.0 to 6.3 by axis. Of three sites it is on the one that is lowest at a charge of +1, by 0.03 and 0.12 eV in PBEsol. Its other charges were started only there, and on another site its levels may differ.", "Only the nearest neighbours are listed, so longer bonds may be left out."], "caution": "Some of these results are doubtful; see the notes after them.", "values": {"host_band_gap_eV": 2.63, "stable_charges": [1, -1], "transition_levels": [{"charges": "+1/-1", "above_valence_band_eV": 1.58, "below_conduction_band_eV": 1.04}]}, "structure": {"cell": {"a": 13.279, "b": 5.354, "c": 10.895, "beta": 110.24}, "sites": [["C", "4e", 0.0016, 0.114, 0.0776], ["C", "4e", 0.0761, 0.064, 0.0072], ["C", "4e", 0.2057, 0.6133, 0.2076], ["C", "4e", 0.2301, 0.5391, 0.8464], ["C", "4e", 0.3065, 0.6453, 0.1997], ["C", "4e", 0.3325, -0.0003, 0.3435], ["C", "4e", 0.3706, 0.6615, 0.7691], ["C", "4e", 0.4042, 0.2065, 0.4159], ["H", "4e", 0.0932, 0.7458, 0.291], ["H", "4e", 0.1516, 0.0361, 0.6594], ["H", "4e", 0.192, 0.0773, 0.3993], ["H", "4e", 0.2936, 0.1447, 0.9926], ["H", "4e", 0.3353, 0.5176, 0.1422], ["H", "4e", 0.4184, -0.0058, 0.0321], ["H", "4e", 0.4506, 0.634, 0.7665], ["O", "4e", 0.0064, 0.2535, 0.172], ["O", "4e", 0.1674, 0.1425, 0.0192], ["O", "4e", 0.4932, 0.2303, 0.4037], ["N", "4e", 0.171, 0.7299, 0.7801], ["N", "4e", 0.3699, 0.1432, 0.9908]], "relaxed_in": "r²SCAN+rVV10", "starting_structure": "a measured one from the Crystallography Open Database"}, "ground_state": {"method": "r²SCAN+rVV10", "program": "our DFT code", "energy_above_hull_meV_per_atom": 229, "magnetic_order": "none"}, "notes_on_the_results": {"notes": ["VASP then ran HSE06 on three of the defect's structures and on the perfect cell, with the atoms held. Those are the states that were stable in r²SCAN or might become so, and the hybrid hasn't tested any other charge. The valence-band top is the perfect cell's highest level, moved by r²SCAN's step from its k-point to the true top, and the gap of 2.6 eV is HSE06's by our DFT code.", "As the Fermi level rises through the gap, the defect's charge goes from +1 to −1. (+1/−1) lies 1.58 eV above the valence-band top and 1.04 eV below the conduction-band bottom. It takes more than one electron at once (negative U), and there the charge 0 lies 0.36 eV higher.", "Counting from the valence-band top, the study from r²SCAN+rVV10's energies, in the same gap, has (+1/−1) at 1.50 eV.", "At a charge of +1, it has 1 C at 1.33 Å, where O had 1 C at 1.25 Å. At a charge of −1, it has 1 C at 1.51 Å, where O had 1 C at 1.25 Å, and 2 C atoms have moved 0.8 to 0.9 Å off their sites.", "HSE06 often makes so wide a gap too narrow, by a few tenths of an eV or, in the widest, by over 2 eV, so levels may lie further from one edge or both than is given, and one just inside the true gap may be missed.", "The remaining notes are on the crystal's structure and ground state.", "Its volume ends 5% smaller than in the measured structure from which it began. The calculation leaves out thermal and zero-point expansion.", "In our tests on crystals of molecules, so narrow a gap in r²SCAN+rVV10 was typically 25 to 40% narrower than HSE06's, which may itself be too narrow."], "on_the_method": {"known_error": "Twenty donors' levels were 0.13 eV from measured ones on average, but the eight deeper than 0.1 eV were 0.3 off and the worst 1.2."}}, "run_times": {"this_property": ["Our DFT code, r²SCAN single point, 2 runs (80 atoms): 7 s (18 k-points) and 14 s (60 k-points) on 16 vCPUs (AMD EPYC).", "Our DFT code, r²SCAN single point with band energies, 4 runs (80 atoms): from 8 s (18 k-points, bands at 8 k-points) to 24 s (18 k-points, bands at 46 k-points) on 16 vCPUs (AMD EPYC), summing to 59 s.", "Our DFT code, HSE06 single point with band energies (80 atoms, 18 k-points, bands at 3 k-points): 4.7 min on 32 vCPUs (Intel Xeon).", "Our DFT code, r²SCAN DFPT Γ-point phonons, permittivity and Born charges with their ground state (80 atoms, 30 k-points, further k-points of its own for the field's response): 3.8 min on 16 vCPUs (AMD EPYC).", "pydefect, finite-size charge corrections, 14 runs: 2 to 4 s each on 4 vCPUs (AMD EPYC), summing to 37 s.", "Its runs, timed or not, include those on the perfect crystal, and the semilocal search for the defect's structures."]}}